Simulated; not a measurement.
{"formula": "CuTi8N4", "space_group": "C2/m", "property": "plasma frequency and Fermi velocity", "method": {"name": "r²SCAN", "program": "The DFT code and BoltzTraP2 26.3.1", "known_error": "In our tests on 28 metals, its plasma frequencies missed the measured ones by 13% in the median and were mostly too high, most of all in the magnets Fe and FeSn, at 1.7 and 2.6 times the measured."}, "notes": ["BoltzTraP2 interpolated the bands from 943 irreducible k-points. The sums over the Fermi surface are at 300 K, without spin–orbit coupling. The plasma frequency is Drude's, unscreened. All electrons are taken to have one mean free path λ, which isn't calculated. Correlations that make electrons heavier are left out.", "The remaining notes are on the crystal's structure and ground state.", "The crystal's structure is within 0.1 Å of space group I4/m."], "structure": {"cell": {"a": 14.577, "b": 3.017, "c": 10.293, "beta": 134.79}, "sites": [["Cu", "2a", 0, 0, 0], ["Ti", "4i", 0.0422, 0, 0.7021], ["Ti", "4i", 0.3168, 0, 0.9605], ["Ti", "4i", 0.3549, 0, 0.673], ["Ti", "4i", 0.3428, 0, 0.385], ["N", "4i", 0.1536, 0, 0.4717], ["N", "4i", 0.3188, 0, 0.1646]], "relaxed_in": "r²SCAN", "starting_structure": "a calculated one from the Alexandria database"}, "values": {"plasma_frequency_eV": 2.39, "rms_fermi_velocity_1e5_m_per_s": 2.28, "resistivity_times_mean_free_path_1e-16_ohm_m2": 20.6, "lowest_plasma_frequency_eV": 1.64, "highest_plasma_frequency_eV": 3.38, "resistivity_times_mean_free_path_along_best_axis_1e-16_ohm_m2": 10.8, "resistivity_times_mean_free_path_along_worst_axis_1e-16_ohm_m2": 39.3}, "ground_state": {"method": "r²SCAN", "program": "dft", "energy_above_hull_meV_per_atom": 64, "magnetic_order": "none"}, "notes_on_the_results": {"notes": ["The plasma frequency is 3.38 eV along b, 1.72 at 5° from the normal to the bc plane and 1.64 at 5° from c, with a root mean square of 2.39. On their own k-mesh, these sums have 0.52 states per eV and atom at the Fermi level.", "The resistivity times λ is 10.8 × 10⁻¹⁶ Ω m² along b, 36.1 at 6° from the normal to the bc plane and 39.3 at 6° from c, with a harmonic mean of 20.6."]}, "run_times": {"this_property": ["r²SCAN single point with band energies, 5 runs (13 atoms, 324 k-points): from 15 s (bands at 148 k-points) to 27 s (bands at 943 k-points) on 16 vCPUs (AMD EPYC), summing to 1.8 min.", "BoltzTraP2, band interpolation and Boltzmann transport, 3 runs (13 atoms): from 3 s (8 bands, 148 irreducible k-points) to 5 s (9 bands, 943 irreducible k-points) on 4 vCPUs (AMD EPYC), summing to 13 s.", "Together these used 30 vCPU-minutes."]}}